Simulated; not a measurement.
{"formula": "ZrTiSnC", "space_group": "P-3m1", "property": "orbital make-up of the electronic states", "method": {"name": "r²SCAN, with Löwdin's projections of the states", "program": "our DFT code", "known_error": "In our tests on 61 crystals, our DFT code and VASP agreed within 0.05 eV on a centre and 1 point on a share nine times in ten, but another choice of orbitals often changes a share by 10 to 60% of itself, and typically moves a centre by 0.1 eV, or by 0.3 for an early metal's d and 0.7 for a metal's p."}, "notes": ["Our DFT code projects the states on free atoms' orbitals, made orthogonal by Löwdin's method, and our own script averages over energy, so counts and shares are approximate.", "A shell's centre is the mean energy of the middle 80% of its filled states, over all its element's atoms, and its marks are the means around their 10% and 90% points. Its count includes its share of the bonds, so a formally empty shell has one too.", "Energies are from the Fermi level, and states are counted down to −17 eV. A shell may have gaps between its marks, so its centre is a mean and needn't be a level. Weight in a distant band can pull a mark far out, and the centre too.", "Densities of states are of both spins, and are converged to about 5%, except beside narrow peaks and in dips. Those at the Fermi level are averaged over about 0.1 eV, so beside a steep edge they take in its tail.", "The rest of the states lies in shells that aren't named, such as most elements' outer s, or in no orbital, as between the atoms. Most metals' empty p shells aren't projected on, so their neighbours' counts and shares take in part of that weight.", "These states are calculated without spin–orbit coupling, which would split Sn 5p."], "values": {"filled_shells": {"Zr 4d": {"electrons_per_atom": 3.0, "centre_eV": -2.77, "lower_mark_eV": null, "upper_mark_eV": -0.5}, "Ti 3d": {"electrons_per_atom": 2.8, "centre_eV": -2.44, "lower_mark_eV": null, "upper_mark_eV": -0.5}, "Sn 5s": {"electrons_per_atom": 1.5, "centre_eV": -7.64, "lower_mark_eV": -10.2, "upper_mark_eV": -3.4}, "Sn 5p": {"electrons_per_atom": 2.8, "centre_eV": -3.23, "lower_mark_eV": null, "upper_mark_eV": -1.4}, "C 2p": {"electrons_per_atom": 3.3, "centre_eV": -3.5, "lower_mark_eV": -4.8, "upper_mark_eV": -2.5}}, "states_at_the_fermi_level_per_eV_per_atom": 0.41, "mean_states_per_eV_per_atom_in_ranges_from_the_fermi_level": {"−1.5 to 0 eV": 0.36, "−0.3 to 0 eV": 0.42, "0 to 0.3 eV": 0.41, "0 to 1.5 eV": 0.59}, "shares_at_the_fermi_level_percent": {"Ti 3d": 42, "Zr 4d": 37, "Sn 5p": 12, "C 2p": 3, "Sn 5s": 1, "the rest": 5}, "states_at_the_fermi_level_per_eV_per_atom_of_its_element": {"Zr 4d": 0.61, "Ti 3d": 0.68, "Sn 5s": 0.019, "Sn 5p": 0.2, "C 2p": 0.049}}, "structure": {"cell": {"a": 3.262, "c": 14.303}, "sites": [["Zr", "2d", "1/3", "2/3", 0.0905], ["Ti", "2d", "1/3", "2/3", 0.4242], ["Sn", "2d", "1/3", "2/3", 0.7365], ["C", "1a", 0, 0, 0], ["C", "1b", 0, 0, 0.5]], "relaxed_in": "r²SCAN", "starting_structure": "a calculated one from the Open Quantum Materials Database"}, "ground_state": {"method": "r²SCAN", "program": "our DFT code", "energy_above_hull_meV_per_atom": 30, "magnetic_order": "none"}, "notes_on_the_results": {"notes": ["Part of Zr 4d lies far down, among the s bands, which pull its lower mark down to −7.6 eV, so that isn't given as a value.", "Part of Ti 3d lies far down, among the s bands, which pull its lower mark down to −6.4 eV, so that isn't given as a value.", "Part of Sn 5p lies far down, among the s bands, which pull its lower mark down to −7.6 eV, so that isn't given as a value.", "Within 1.5 eV of the Fermi level the density of states, per eV and atom and averaged over about 0.1 eV, is highest (0.83) at +1.25 eV. Within 1.5 eV of the Fermi level it is lowest (0.28) at −0.75 eV."]}, "run_times": {"this_property": ["Our DFT code, r²SCAN single point with density of states (8 atoms, 507 k-points, 2,645-point k-mesh for the density of states): 13 s on 16 vCPUs (AMD EPYC)."]}}